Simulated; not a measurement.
{"formula": "Ac2MnInO6", "space_group": "C2/m", "property": "effective masses", "method": {"name": "r²SCAN+U without spin–orbit coupling or phonons, as the bare bands' conductivity masses, averaged over each edge's carriers at 300 K", "program": "The DFT code and BoltzTraP2 26.3.1", "known_error": "We have no test on magnets, whose masses depend strongly on the functional and the U."}, "notes": ["A carrier's mass is the harmonic mean over directions.", "The distance to the next band is the least at one k-point, among the states within 0.1 eV of the edge.", "A density-of-states mass is that of one band with both spins which would hold as many carriers.", "The moments are held in their order, which a real crystal may have lost at 300 K. Another order, even of nearly the same energy, can halve or double a heavy mass.", "These masses can depend strongly on the U, and with the same U two codes differed by a quarter in one of our tests. Real carriers in such a crystal may hop as small polarons, which are left out.", "Coordinates of k are in the reciprocal axes of the conventional cell.", "The remaining notes are on the crystal's structure and ground state.", "In our tests on oxides, the gap in r²SCAN with a U missed measured ones by 0.5 eV on average, and was about as often too wide as too narrow.", "r²SCAN+U can choose the wrong magnetic order, or give one to a crystal that really has none."], "caution": "Some of these results are doubtful; see the notes after them.", "structure": {"cell": {"a": 10.086, "b": 5.643, "c": 5.76, "beta": 122.67}, "sites": [["Mn", "2a", 0, 0, 0], ["In", "2d", 0, 0.5, 0.5], ["Ac", "4i", 0.2546, 0, 0.765], ["O", "4i", 0.256, 0, 0.3387], ["O", "8j", 0.0476, 0.2398, 0.8142]], "relaxed_in": "r²SCAN+U (U = 1.7 eV on Mn)", "starting_structure": "a calculated one from the Alexandria database"}, "values": {"electron_mass_mₑ": 1.6, "electron_masses_by_direction_mₑ": {"along b": 1.2, "at 7° from the normal to the bc plane": 1.4, "at 7° from c": 2.8}, "electron_density_of_states_mass_mₑ": 1.6, "effective_density_of_conduction_states_at_300_K_per_cm3": 5.1e+19, "conduction_bottom_at": "near k = (1, 0.49, −0.5)", "distance_to_the_next_conduction_band_of_its_spin_eV": 3.74, "distance_to_the_conduction_bottom_of_the_other_spin_eV": 1.73, "hole_mass_mₑ": 1.1, "hole_masses_by_direction_mₑ": {"at 11° from the normal to the bc plane": 0.54, "at 11° from c": 1.8, "along b": 2.4}, "hole_density_of_states_mass_mₑ": 0.83, "effective_density_of_valence_states_at_300_K_per_cm3": 1.9e+19, "valence_top_at": "Γ", "distance_to_the_next_valence_band_of_its_spin_eV": 1.66, "distance_to_the_valence_top_of_the_other_spin_eV": 1.53}, "ground_state": {"method": "r²SCAN+U", "program": "dft", "energy_above_hull_meV_per_atom": 37, "magnetic_order": "ferromagnetic"}, "notes_on_the_results": {"notes": ["The gap of these bands, 1.02 eV, is well under HSE06's, 2.31, but HSE06 can overstate the gaps of such compounds, so either may be the nearer.", "The remaining notes are on the crystal's structure and ground state.", "The gap depends on the magnetic order: on the k-points of the final runs in r²SCAN+U, an order with opposed spins at +1.4 meV per Mn has a gap about 0.4 eV wider than the given order's."]}, "run_times": {"this_property": ["r²SCAN+U single point with band energies, 5 runs (10 atoms, 384 k-points, spin-polarised): from 46 s (bands at 112 k-points) to 86 s (bands at 320 k-points) on 16 vCPUs (Intel Xeon), summing to 5.9 min.", "BoltzTraP2, band interpolation and Boltzmann transport (10 atoms, 2 bands, 631 irreducible k-points): 11 s on 4 vCPUs (AMD EPYC).", "Together these used 95 vCPU-minutes."]}}